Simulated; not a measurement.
{"material": "amorphous In₆₈Sn₂₃Si₉ oxide", "nominal_atomic_percent": {"In": 25.56, "O": 62.41, "Si": 3.38, "Sn": 8.65}, "how_its_cells_were_made": "The learned potential PET-MAD-S 1.6 cooled 6 melts of about 102 atoms (starting temperature 3500 to 4200 K) at 76 to 93 K/ps, with its pressure corrected to DFT's, to 45% of their starting temperature, and then to 300 K in a few ps. VASP, in r²SCAN+rVV10 without spin, then relaxed each glass's atoms and volume at 0 K. Springs kept the hot anions from pairing. So fast a quench leaves more disorder than a real glass has, and the composition may really crystallise or unmix.", "cell": "Number 2 of 6. One cell's values scatter about the glass's.", "atoms_in_the_cell": {"In": 26, "O": 63, "Si": 4, "Sn": 8}, "structure": {"method": "A learned potential's quench, last relaxed in r²SCAN+rVV10 by our DFT code.", "cubic_cell_side_angstrom": 11.026, "positions_angstrom": {"In": [[10.06, 0.6, 9.28], [10.42, 6.74, 10.99], [0.25, 4.03, 9.22], [9.15, 8.66, 7.58], [8.91, 3.57, 6.94], [7.48, 6.3, 5.6], [0.74, 4.32, 2.58], [1.14, 2.96, 6.04], [2.25, 0.78, 3.21], [6.35, 8.34, 2.67], [8.93, 2.36, 0.75], [0.25, 6.15, 5.93], [1.88, 11.0, 7.65], [5.13, 6.28, 8.42], [9.25, 6.82, 2.85], [6.59, 5.41, 0.76], [3.91, 3.91, 2.61], [2.03, 9.69, 10.96], [8.37, 9.25, 10.95], [3.42, 5.42, 5.68], [4.85, 8.4, 10.92], [10.52, 10.49, 1.98], [1.56, 7.53, 8.59], [5.79, 3.24, 5.72], [1.79, 1.76, 10.8], [4.67, 9.96, 8.26]], "O": [[2.18, 2.78, 2.66], [1.57, 3.73, 0.02], [3.61, 6.9, 9.94], [4.82, 1.26, 1.62], [1.2, 9.9, 3.16], [4.09, 5.64, 3.78], [4.46, 8.42, 3.76], [6.7, 10.13, 3.74], [3.79, 2.07, 10.08], [9.78, 0.52, 3.63], [9.58, 8.67, 1.63], [8.2, 5.51, 7.54], [1.11, 5.85, 9.8], [7.26, 6.8, 3.6], [1.69, 2.65, 8.13], [5.2, 6.88, 1.48], [9.95, 2.28, 5.55], [10.98, 0.44, 7.37], [4.11, 0.08, 3.95], [1.41, 0.38, 1.27], [10.78, 7.46, 7.49], [3.75, 0.76, 7.5], [5.23, 2.86, 3.77], [9.55, 6.25, 4.84], [5.06, 9.66, 6.03], [6.59, 1.17, 9.94], [1.16, 0.15, 9.67], [0.0, 9.19, 5.31], [2.15, 6.34, 6.89], [2.55, 5.49, 1.65], [3.96, 10.17, 10.27], [9.33, 0.26, 0.45], [3.1, 8.55, 1.31], [10.83, 4.31, 7.16], [1.36, 1.06, 5.15], [8.41, 1.95, 8.16], [9.43, 5.0, 9.84], [8.85, 10.02, 9.11], [8.88, 10.44, 6.28], [10.46, 2.39, 10.27], [6.53, 11.02, 7.66], [10.91, 6.02, 1.87], [6.74, 5.63, 9.67], [1.27, 4.59, 4.71], [9.88, 3.23, 2.5], [2.67, 9.16, 8.03], [5.89, 2.62, 7.78], [7.59, 1.75, 2.45], [3.89, 4.56, 8.89], [0.51, 8.42, 10.34], [1.66, 7.4, 3.97], [5.51, 5.54, 6.41], [7.47, 8.27, 6.37], [3.62, 3.36, 6.18], [6.55, 9.26, 0.83], [5.68, 8.23, 8.89], [6.91, 1.29, 5.11], [8.32, 6.46, 0.99], [7.17, 3.41, 0.39], [8.73, 7.44, 9.46], [4.67, 4.19, 0.64], [2.59, 9.48, 5.29], [7.76, 3.9, 5.17]], "Si": [[4.09, 9.66, 4.75], [1.32, 8.91, 4.43], [8.27, 5.9, 9.14], [6.88, 1.41, 8.37]], "Sn": [[3.28, 7.11, 2.63], [5.48, 2.3, 0.1], [5.91, 0.98, 3.27], [3.74, 2.68, 8.13], [2.93, 5.16, 10.66], [7.01, 10.23, 5.79], [10.51, 0.16, 5.45], [8.73, 2.35, 3.96]]}}, "density": {"method": "The volume that VASP's r²SCAN+rVV10 gave after the learned potential's quench.", "known_error": "It was 4% from the measured density (root mean square) in 45 oxide glasses and dense films.", "g_per_cm3": 6.26}, "thermal_conductivity": {"method": "Calculated by the harmonic theory of Allen and Feldman, in r²SCAN+rVV10 without spin, by our plane-wave PAW DFT code. That relaxed the cell's atoms again at its volume, to 0.003 eV/Å, and found its force constants by perturbation theory, at 500 eV and Γ. They were interpolated to 4×4×4 wavevectors, with the long-ranged forces of the Born charges. A mode's diffusivity sums its couplings to the others by the heat flux, and we gave that sum's delta function a Gaussian's standard deviation of 1 meV, which is four spacings of the lower half of the modes. The modes have Bose–Einstein statistics, and the structure is frozen at every temperature. Anharmonicity, the long free paths of sound waves, any electrons' heat and a film's interfaces are left out.", "known_error": "It usually reads low, and it failed its check on films. For about 55 bulk oxide glasses at room temperature, it gave a median 0.8 of the measured value, and 0.65 to 1.1 for eight in ten. About a quarter of those were measured as diffusivities, which we multiplied by our own heat capacities. For 19 oxide and nitride films the median was 0.8 too, but that range was 0.5 to 1.6, and it predicted the changes between one laboratory's films no better than assuming none. In–Zn and In–Ga–Zn oxides read 0.45 to 0.75, and no oxide of Hf or Zr could be checked. Other temperatures are nearly unchecked, and the cold values can be much lower still, as Si₃N₄'s was at 100 K.", "at_300_k_w_per_m_k": 0.711, "along_x_y_and_z_at_300_k_w_per_m_k": [0.698, 0.669, 0.768], "by_temperature_w_per_m_k": {"100 K": 0.418, "150 K": 0.538, "200 K": 0.619, "250 K": 0.674, "300 K": 0.711, "400 K": 0.757, "500 K": 0.782, "600 K": 0.797}}, "dielectric_response": {"method": "Perturbation theory in r²SCAN+rVV10 by our DFT code, on a shifted 2×2×2 mesh, with the ions' part from the harmonic modes at Γ. One soft mode can dominate that part in a cell.", "known_error": "These weren't themselves checked against measurements. In 356 oxide cells both constants were a median 2% above those of a method in VASP, whose static constant erred by about 25% against measured oxides. That one was 1.6 to 1.8 times too high for five of nine films with much La or Zr, and only 0.4 to 0.6 of the four highest measured constants, those of Nb₂O₅, SrTa₂O₆, LaLuO₃ and a bismuth borate.", "electronic_dielectric_constant": 4.13, "static_dielectric_constant": 14.3, "mean_born_charges_e": {"In": 3.25, "O": -2.06, "Si": 3.33, "Sn": 4.01}}, "run_times": ["r²SCAN+rVV10 relaxation, perturbation theory with a field and Allen–Feldman sums in our DFT code (101 atoms): 684 s on 16 vCPUs (AMD EPYC)."]}